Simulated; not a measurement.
{"material": "amorphous Ge₅₅Ta₄₅ oxide", "nominal_atomic_percent": {"Ge": 17.05, "O": 68.99, "Ta": 13.95}, "how_its_cells_were_made": "The learned potential PET-MAD-S 1.6 cooled 6 melts of about 100 atoms (starting temperature 3900 to 4300 K) at 85 to 94 K/ps, with its pressure corrected to DFT's, to 45% of their starting temperature, and then to 300 K in a few ps. VASP, in r²SCAN+rVV10 without spin, then relaxed each glass's atoms and volume at 0 K. Springs kept the hot anions from pairing. So fast a quench leaves more disorder than a real glass has, and the composition may really crystallise or unmix.", "cell": "Number 1 of 6. One cell's values scatter about the glass's.", "atoms_in_the_cell": {"Ge": 17, "O": 69, "Ta": 14}, "structure": {"method": "A learned potential's quench, last relaxed in r²SCAN+rVV10 by our DFT code.", "cubic_cell_side_angstrom": 11.215, "positions_angstrom": {"Ge": [[10.85, 5.59, 0.98], [5.13, 6.97, 5.89], [3.32, 9.64, 4.62], [9.15, 6.72, 10.0], [8.06, 7.65, 6.35], [2.95, 6.7, 4.02], [7.88, 8.91, 9.1], [0.15, 1.08, 3.77], [6.08, 0.86, 7.34], [0.85, 0.83, 8.26], [4.99, 4.71, 0.03], [2.78, 8.98, 1.66], [7.75, 9.83, 2.4], [10.19, 9.41, 4.42], [9.4, 10.85, 11.07], [5.92, 1.01, 1.87], [6.01, 2.09, 10.16]], "O": [[10.03, 1.62, 4.84], [0.62, 10.27, 8.31], [3.33, 6.43, 5.86], [6.75, 1.32, 0.33], [10.48, 3.9, 0.69], [7.22, 8.54, 1.3], [5.19, 7.79, 7.42], [2.22, 5.75, 8.35], [3.79, 11.12, 5.37], [8.48, 9.66, 3.96], [4.96, 1.92, 6.6], [0.94, 5.86, 11.07], [5.74, 6.18, 0.59], [2.89, 9.13, 7.38], [5.64, 5.25, 6.03], [7.68, 9.01, 7.36], [4.33, 1.62, 9.95], [1.17, 0.64, 10.04], [9.23, 5.36, 4.68], [0.49, 7.01, 6.47], [7.44, 7.27, 9.97], [9.92, 1.28, 10.89], [8.1, 6.01, 6.97], [1.42, 5.72, 4.59], [6.23, 2.28, 2.98], [1.84, 8.86, 5.16], [9.56, 8.1, 9.02], [11.09, 10.62, 3.48], [10.63, 1.63, 7.63], [1.29, 8.06, 9.03], [6.28, 10.73, 2.67], [3.45, 5.16, 10.64], [2.26, 1.22, 7.39], [2.1, 2.28, 0.47], [6.78, 7.34, 5.15], [4.46, 8.79, 1.08], [7.76, 3.09, 5.54], [3.04, 10.1, 2.99], [5.3, 10.59, 7.72], [10.83, 9.82, 6.07], [2.36, 7.48, 2.57], [0.08, 1.76, 2.16], [4.33, 8.12, 4.52], [6.08, 3.84, 10.2], [4.27, 0.75, 1.33], [10.9, 8.06, 3.49], [6.69, 4.81, 3.65], [1.99, 8.19, 0.14], [9.55, 6.65, 0.48], [0.11, 4.42, 6.87], [9.77, 5.25, 9.33], [8.83, 10.83, 1.48], [2.68, 3.63, 6.38], [3.21, 10.31, 9.77], [4.04, 5.47, 3.44], [8.8, 3.18, 7.77], [6.84, 1.56, 8.75], [7.63, 0.55, 6.47], [1.58, 1.48, 4.66], [2.04, 10.48, 0.75], [4.09, 7.64, 9.88], [10.78, 9.76, 10.97], [10.99, 5.66, 2.68], [6.08, 9.22, 9.8], [8.35, 10.47, 9.76], [4.68, 3.69, 1.4], [3.95, 2.77, 4.25], [0.39, 3.07, 9.64], [9.5, 7.81, 5.39]], "Ta": [[8.94, 1.85, 6.34], [0.16, 2.31, 0.33], [1.89, 5.24, 6.58], [7.45, 4.94, 5.41], [1.01, 8.77, 6.91], [4.39, 9.16, 8.5], [10.76, 6.43, 4.41], [5.83, 8.0, 0.13], [3.2, 1.75, 5.72], [5.09, 3.87, 3.24], [1.27, 9.67, 10.2], [2.37, 6.62, 10.07], [3.09, 0.78, 11.12], [10.45, 3.79, 8.38]]}}, "density": {"method": "The volume that VASP's r²SCAN+rVV10 gave after the learned potential's quench.", "known_error": "It was 4% from the measured density (root mean square) in 45 oxide glasses and dense films.", "g_per_cm3": 5.74}, "thermal_conductivity": {"method": "Calculated by the harmonic theory of Allen and Feldman, in r²SCAN+rVV10 without spin, by our plane-wave PAW DFT code. That relaxed the cell's atoms again at its volume, to 0.003 eV/Å, and found its force constants by perturbation theory, at 500 eV and Γ. They were interpolated to 4×4×4 wavevectors, with the long-ranged forces of the Born charges. A mode's diffusivity sums its couplings to the others by the heat flux, and we gave that sum's delta function a Gaussian's standard deviation of 1.1 meV, which is four spacings of the lower half of the modes. The modes have Bose–Einstein statistics, and the structure is frozen at every temperature. Anharmonicity, the long free paths of sound waves, any electrons' heat and a film's interfaces are left out.", "known_error": "It usually reads low, and it failed its check on films. For about 55 bulk oxide glasses at room temperature, it gave a median 0.8 of the measured value, and 0.65 to 1.1 for eight in ten. About a quarter of those were measured as diffusivities, which we multiplied by our own heat capacities. For 19 oxide and nitride films the median was 0.8 too, but that range was 0.5 to 1.6, and it predicted the changes between one laboratory's films no better than assuming none. In–Zn and In–Ga–Zn oxides read 0.45 to 0.75, and no oxide of Hf or Zr could be checked. Other temperatures are nearly unchecked, and the cold values can be much lower still, as Si₃N₄'s was at 100 K.", "at_300_k_w_per_m_k": 0.609, "along_x_y_and_z_at_300_k_w_per_m_k": [0.598, 0.596, 0.632], "by_temperature_w_per_m_k": {"100 K": 0.349, "150 K": 0.453, "200 K": 0.522, "250 K": 0.572, "300 K": 0.609, "400 K": 0.659, "500 K": 0.689, "600 K": 0.708}}, "dielectric_response": {"method": "Perturbation theory in r²SCAN+rVV10 by our DFT code, on a shifted 2×2×2 mesh, with the ions' part from the harmonic modes at Γ. One soft mode can dominate that part in a cell.", "known_error": "These weren't themselves checked against measurements. In 356 oxide cells both constants were a median 2% above those of a method in VASP, whose static constant erred by about 25% against measured oxides. That one was 1.6 to 1.8 times too high for five of nine films with much La or Zr, and only 0.4 to 0.6 of the four highest measured constants, those of Nb₂O₅, SrTa₂O₆, LaLuO₃ and a bismuth borate.", "electronic_dielectric_constant": 3.52, "static_dielectric_constant": 11.0, "mean_born_charges_e": {"Ge": 3.81, "O": -2.11, "Ta": 5.78}}, "run_times": ["r²SCAN+rVV10 relaxation, perturbation theory with a field and Allen–Feldman sums in our DFT code (100 atoms): 545 s on 16 vCPUs (AMD EPYC)."]}